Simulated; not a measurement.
{"formula": "Cr3B2", "space_group": "P4/mbm", "property": "a calculation that gave no result", "of": {"calculation": "magnetocrystalline anisotropy", "settings": {"functional": "r2SCAN", "self-consistent": false}}, "method": {"name": "magnetocrystalline anisotropy, for the crystal as relaxed in r²SCAN", "program": "dft"}, "notes": ["The remaining notes are on the crystal's structure and ground state.", "r²SCAN puts the magnetic metals Cr, Fe and Co too low in energy beside many of their compounds, so one that has been made can seem unstable, most of all where that element is among its competing phases.", "r²SCAN can give a metal moments that are too large, or that the real one lacks, and can choose the wrong order."], "caution": "The crystal's structure or ground state is in some doubt; see the notes after the results.", "structure": {"cell": {"a": 5.561, "c": 2.874}, "sites": [["Cr", "2a", 0, 0, 0], ["Cr", "4h", 0.1766, 0.6766, 0.5], ["B", "4g", 0.3853, 0.8853, 0]], "relaxed_in": "r²SCAN", "starting_structure": "a calculated one, made by putting other elements into a structure from the Materials Project or the Crystallography Open Database and relaxing it with the learned potential PET-OMat"}, "ground_state": {"method": "r²SCAN", "program": "dft", "energy_above_hull_meV_per_atom": 34, "magnetic_order": "ferrimagnetic"}, "notes_on_the_results": {"notes": ["The anisotropy is not settled, since the spins' response to spin–orbit coupling comes out unstable. An unstable response may be the method's fault, or the calculated collinear order may be no minimum.", "The remaining notes are on the crystal's structure and ground state.", "In its magnetic order, a distortion shifts atoms by up to 0.01 Å, which is averaged out in the structure that is given."]}, "run_times": {"this_calculation": ["r²SCAN single point with force-theorem magnetic anisotropy, stopped by an error, 3 runs (20 atoms, 325 k-points, spin-polarised): 1.8 to 3.5 min each on 16 vCPUs (AMD EPYC), summing to 7.1 min."]}}